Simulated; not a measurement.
{"formula": "AlAs", "space_group": "F-43m", "property": "the elastic constants, and the bulk, shear and Young's moduli", "method": {"name": "small strains, starting from the crystal as relaxed in PBEsol", "program": "our DFT code", "run_in": "PBEsol", "as_run": ["Our DFT code strained the relaxed crystal, in PBEsol."], "in_general": "The cell is strained slightly along each independent direction, its atoms are relaxed, and the elastic constants are read from the stresses, in the ground state's own method and magnetic order. The moduli are Hill's means for a dense polycrystal at 0 K. They say how a perfect crystal gives at first, and nothing of when it yields or breaks. Our DFT code, VASP or ABINIT gives the forces and stresses, and our own scripts fit the constants to them. Outside our DFT code they also relax the atoms, and they correct VASP's stress for its cutoff."}, "notes": ["Our DFT code strained the relaxed crystal, in PBEsol."], "structure": {"cell": {"a": 5.676}, "sites": [["Al", "4a", 0, 0, 0], ["As", "4c", 0.25, 0.25, 0.25]], "relaxed_in": "PBEsol", "starting_structure": "a measured one from the Crystallography Open Database"}, "values": {"bulk_modulus_in_GPa": 72, "shear_modulus_in_GPa": 40, "Young's_modulus_in_GPa": 101}, "notes_on_the_results": {"notes": ["Elastic constants in GPa (atoms relaxed under strains of about 1%): C₁₁ = 108, C₁₂ = 54.2, C₄₄ = 51.5.", "A polycrystal, by Hill's mean: bulk modulus 72.1 GPa, shear modulus 39.7 GPa, Young's modulus 101 GPa, Poisson's ratio 0.27."]}, "run_times": {"this_calculation": ["Our DFT code, PBEsol relaxation in a fixed cell for the elastic constants, 2 runs (2 atoms, 7×7×7 k-mesh, 3 steps): 3 to 6 s each on 4 vCPUs (Intel Xeon)."]}}